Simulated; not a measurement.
{"formula": "KGaH4", "space_group": "Pnma", "property": "Seebeck coefficient against doping and temperature", "of": {"carriers": "electrons"}, "method": {"name": "Boltzmann equation at a constant relaxation time, on HSE06's bands with spin–orbit coupling, as our own script fitted them to its levels and r²SCAN's", "program": "Our DFT code and BoltzTraP2 26.3.1", "known_error": "In our only tests with gaps over 1 eV in r²SCAN, on three oxides and TiCoSb, whose gaps reach 2.2 eV, it fell short of all 14 measured coefficients, typically by a third. Our checks add no k-points between the lines that a note describes, so a value can occasionally be off by several times what they show, above all where many bands cross near an edge, as in a supercell."}, "notes": ["Each mass is that of one parabolic band with as many electrons and the same conductivity or Seebeck coefficient.", "The values without an axis are for grains of all orientations side by side.", "While one sign of carrier conducts, the coefficient depends on how the relaxation time changes with energy, and not on its length. The second set of values has scattering in proportion to the density of states, which in doped crystals missed measurements by more, nearly always falling short, and sometimes had the wrong sign.", "The highest power factor is sought among the dopings of 10¹⁷ to 10²¹ per cm³ that give the coefficient the carriers' own sign, and leave the Fermi level within 0.5 eV of the gap.", "Doping only moves the Fermi level in the static crystal's bands, which is crude at 10²¹ per cm³. Phonon drag and polarons are left out, and whether the crystal can be so doped or so heated isn't calculated.", "The remaining notes are on the crystal's structure and ground state.", "The gap in r²SCAN is typically 20 to 30% too narrow, by our tests."], "structure": {"cell": {"a": 8.944, "b": 5.511, "c": 7.213}, "sites": [["K", "4c", 0.1793, 0.25, 0.1651], ["Ga", "4c", 0.0668, 0.25, 0.6905], ["H", "4c", 0.1998, 0.25, 0.546], ["H", "4c", 0.4078, 0.25, 0.904], ["H", "8d", 0.0835, 0.0175, 0.8198]], "relaxed_in": "r²SCAN", "starting_structure": "a measured one, of the deuterated compound, from the Crystallography Open Database"}, "values": {"net_doping_per_cm3": [1e+18, 1e+19, 1e+20, 1e+21], "seebeck_coefficient_microvolt_per_K": {"300 K": [-635, -438, -249, -90], "600 K": [-724, -525, -328, -138], "900 K": [-761, -563, -365, -169]}, "seebeck_coefficient_with_scattering_by_density_of_states_microvolt_per_K": {"300 K": [-555, null, null, -68], "600 K": [-671, -474, -281, -116], "900 K": [-726, -528, -332, -148]}, "seebeck_coefficient_by_axis_microvolt_per_K": {"a": {"300 K": [-619, -421, -232, -75], "600 K": [-702, -504, -307, -118], "900 K": [-738, -540, -342, -146]}, "b": {"300 K": [null, null, null, -112], "600 K": [-761, -562, -364, -163], "900 K": [-788, -590, -391, -189]}, "c": {"300 K": [null, null, null, -85], "600 K": [-717, -519, -322, -135], "900 K": [-760, -561, -364, -171]}}, "conductivity_over_relaxation_time_1e18_per_ohm_m_s": {"300 K": [0.024, 0.24, 2.4, 23], "600 K": [0.023, 0.23, 2.2, 21], "900 K": [0.021, 0.21, 2.0, 19]}, "conductivity_over_relaxation_time_by_axis_1e18_per_ohm_m_s": {"a": {"300 K": [0.036, 0.36, 3.5, 28], "600 K": [0.029, 0.29, 2.9, 24], "900 K": [0.024, 0.24, 2.4, 21]}, "b": {"300 K": [null, null, null, 22], "600 K": [0.02, 0.2, 2.0, 23], "900 K": [0.021, 0.21, 2.1, 22]}, "c": {"300 K": [null, null, null, 18], "600 K": [0.018, 0.18, 1.8, 17], "900 K": [0.017, 0.17, 1.6, 15]}}, "fermi_level_above_the_conduction_band_bottom_eV": {"300 K": [-0.12, -0.06, 0.01, 0.12], "600 K": [-0.3, -0.18, -0.06, 0.1], "900 K": [-0.5, -0.33, -0.14, 0.07]}, "conductivity_mass_in_electron_masses": {"300 K": [1.2, 1.2, 1.2, 1.2], "600 K": [1.2, 1.3, 1.3, 1.3], "900 K": [1.4, 1.4, 1.4, 1.5]}, "seebeck_mass_in_electron_masses": {"300 K": [3.0, 3.0, 3.1, 3.2], "600 K": [3.0, 3.0, 3.0, 2.7], "900 K": [2.6, 2.6, 2.6, 2.4]}, "highest_power_factor_over_relaxation_time_1e10_W_per_m_K2_s": {"300 K": 21, "600 K": 42, "900 K": 55}, "doping_at_that_power_factor_per_cm3": {"300 K": 5e+20, "600 K": 7e+20, "900 K": 9e+20}, "seebeck_coefficient_at_that_power_factor_microvolt_per_K": {"300 K": -135, "600 K": -169, "900 K": -178}, "gap_of_these_bands_eV": 6.23}, "ground_state": {"method": "r²SCAN", "program": "our DFT code", "energy_above_hull_meV_per_atom": 0, "magnetic_order": "none"}, "notes_on_the_results": {"notes": ["The bands are r²SCAN's, corrected by a fit to HSE06's own levels at 38 k-points. Near the edges the fit misses a point that is left out of it by about 2 meV, on average.", "The bands have a gap of 6.23 eV, against a gap of 5.56 eV in r²SCAN with spin–orbit coupling.", "Within 0.3 eV of their bottom, the conduction bands have minima at a point near k = (0.33, 0, 0) (2 valleys) and at the zone-boundary point k = (0, 0, 0.5) (one valley, shared by 2 bands, 0.04 eV higher). Here k is in the reciprocal axes of the conventional cell. Valleys with a barrier of under 15 meV between them count as one. Where two bands cross, the interpolation can make the crossing look like a valley.", "The sums count the calculated bands' states within 1.2 eV of the band edges, with BoltzTraP2's limit on the Fermi function's argument (fd._FD_XMAX) set to 60. For the second set, our script finds the mean squared velocity at each energy in bins of 0.005 meV, on up to eight randomly shifted k-meshes.", "BoltzTraP2 interpolated the bands from 680 k-points that symmetry leaves distinct, and misses further points near the edges by about 1 meV. The crystal's lattice planes lie up to 8.9 Å apart, so each k-point near a band edge was put on a line of 12 across the zone, at right angles to those planes. As a check, the sums were repeated with lines of half as many, and with a Fourier series that is smoother from one line to the next, each time with other random shifts. That changes the given tables of Seebeck coefficients and conductivities by 5% or less, with a coefficient's size taken as at least 86 μV/K and at most 500. Any that it changes by over 5%, or doesn't give, is null, as is an axis's coefficient wherever its conductivity is. So is any mass or power factor that rests on one, or itself changes by over 10%, or whose best doping isn't settled.", "The remaining notes are on the crystal's structure and ground state.", "An estimate puts this formula's other structure higher. It rests on a stored DFT result in ABINIT's r²SCAN, shifted by a fit to the scale of our DFT code's r²SCAN. Only the shift depends on a structure that a learned potential relaxed."]}, "run_times": {"this_property": ["Our DFT code, r²SCAN+SOC single point with band energies, 6 runs (24 atoms, 36 k-points): from 12 s (bands at 6 k-points) to 62 s (bands at 102 k-points) on 16 vCPUs, summing to 2.8 min.", "Gaussian-process model of a hybrid's correction to the bands, 3 runs: 3 s each on 4 vCPUs (AMD EPYC), summing to 9 s.", "Our DFT code, HSE06+SOC single point with band energies, 2 runs (24 atoms, 12 k-points, light settings): 62 s (bands at 14 k-points) and 3.2 min (bands at 18 k-points) on 16 vCPUs.", "Our DFT code, r²SCAN+SOC single point with band energies, 4 runs (24 atoms, 36 k-points): from 40 s (bands at 104 k-points) to 2.1 min (bands at 103 k-points) on 16 vCPUs (Intel Xeon), summing to 4.3 min.", "BoltzTraP2, band interpolation and Boltzmann transport, 3 runs (24 atoms, 18 bands): from 30 s (680 irreducible k-points) to 38 s (474 irreducible k-points) on 4 vCPUs (AMD EPYC), summing to 1.7 min.", "BoltzTraP2, band interpolation and search for valleys (24 atoms, 18 bands, 271 irreducible k-points): 10 s on 4 vCPUs (AMD EPYC).", "Together these used 3.2 vCPU-hours."]}}